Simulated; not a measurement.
{"formula": "C3H5N4NaO6", "space_group": "P2_1/c", "property": "orbital make-up of the electronic states", "method": {"name": "r²SCAN+rVV10, with Löwdin's projections of the states", "program": "our DFT code", "known_error": "In our tests on 61 crystals, our DFT code and VASP agreed within 0.05 eV on a centre and 1 point on a share nine times in ten, but another choice of orbitals often changes a share by 10 to 60% of itself, and typically moves a centre by 0.1 eV, or by 0.3 for an early metal's d and 0.7 for a metal's p."}, "notes": ["Our DFT code projects the states on free atoms' orbitals, made orthogonal by Löwdin's method, and our own script averages over energy, so counts and shares are approximate.", "A shell's centre is the mean energy of the middle 80% of its filled states, over all its element's atoms, and its marks are the means around their 10% and 90% points. Its count includes its share of the bonds, so a formally empty shell has one too.", "Energies are from the valence-band top, and states are counted down to −12 eV. A shell may have gaps between its marks, so its centre is a mean and needn't be a level. Weight in a distant band can pull a mark far out, and the centre too.", "The shares of the highest filled and the lowest empty state are means over any states that are degenerate with them. Those within 0.3 eV can differ, since a flatter band nearby can outweigh that state.", "The rest of the states lies in shells that aren't named, such as most elements' outer s, or in no orbital, as between the atoms. Most metals' empty p shells aren't projected on, so their neighbours' counts and shares take in part of that weight.", "The remaining notes are on the crystal's structure and ground state.", "The gap in r²SCAN+rVV10 is typically 20 to 30% too narrow, by our tests."], "caution": "Some of these results are doubtful; see the notes after them.", "structure": {"cell": {"a": 3.484, "b": 24.56, "c": 8.661, "beta": 94.59}, "sites": [["Na", "4e", 0.0049, 0.1985, 0.3069], ["C", "4e", -0.0038, 0.1199, 0.7462], ["C", "4e", 0.0607, 0.0317, 0.7925], ["C", "4e", 0.217, 0.0591, 0.9189], ["O", "4e", 0.1219, 0.7389, 0.932], ["O", "4e", 0.1433, 0.1016, 0.2472], ["O", "4e", 0.4648, 0.6883, 0.4103], ["O", "4e", 0.4962, 0.7328, 0.6281], ["O", "4e", 0.4823, 0.0514, 0.4134], ["O", "4e", 0.4975, 0.1397, 0.4345], ["N", "4e", 0.0747, 0.5704, 0.8125], ["N", "4e", 0.1729, 0.1136, 0.8873], ["N", "4e", 0.3617, 0.728, 0.4904], ["N", "4e", 0.3744, 0.0974, 0.3642], ["H", "4e", 0.0318, 0.5111, 0.2675], ["H", "4e", 0.0776, 0.658, 0.8104], ["H", "4e", 0.2253, 0.5627, 0.9187], ["H", "4e", 0.2768, 0.1444, 0.9607], ["H", "4e", 0.35, 0.0454, 0.0282]], "relaxed_in": "r²SCAN+rVV10", "starting_structure": "a measured one from the Crystallography Open Database"}, "values": {"filled_shells": {"C 2p": {"electrons_per_atom": 2.7, "centre_eV": -5.18, "lower_mark_eV": -9.9, "upper_mark_eV": -0.6}, "O 2p": {"electrons_per_atom": 4.5, "centre_eV": -3.26, "lower_mark_eV": -8.3, "upper_mark_eV": -0.7}, "N 2p": {"electrons_per_atom": 2.7, "centre_eV": -6.96, "lower_mark_eV": -10.7, "upper_mark_eV": -2.5}, "H 1s": {"electrons_per_atom": 0.6, "centre_eV": -7.36, "lower_mark_eV": -11.1, "upper_mark_eV": -5.3}}, "shares_within_0.3_eV_of_the_valence_band_top_percent": {"O 2p": 71, "C 2p": 26, "N 2p": 2, "the rest": 1}, "shares_within_0.3_eV_of_the_conduction_band_bottom_percent": {"O 2p": 56, "N 2p": 38, "the rest": 5}, "shares_of_the_highest_filled_state_percent": {"C 2p": 94, "N 2p": 4, "O 2p": 1}, "shares_of_the_lowest_empty_state_percent": {"O 2p": 56, "N 2p": 38, "H 1s": 1, "the rest": 5}}, "ground_state": {"method": "r²SCAN+rVV10", "program": "our DFT code", "energy_above_hull_meV_per_atom": 520, "magnetic_order": "none"}, "notes_on_the_results": {"notes": ["What a shell has below the lowest energy that is counted, as in the 2s bands of N, O and F, is left out, so its count can be short. That limit may run through a band here, so the marks and centres of N 2p and H 1s may depend on it.", "The remaining notes are on the crystal's structure and ground state.", "Its volume ends 6% smaller than in the measured structure from which it began. The calculation leaves out thermal and zero-point expansion."]}, "run_times": {"this_property": ["Our DFT code, r²SCAN+rVV10 single point with density of states (76 atoms, 63 k-points, 336-point k-mesh for the density of states): 4.3 min on 16 vCPUs (AMD EPYC)."]}}